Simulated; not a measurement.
{"formula": "Ge2MoF8", "space_group": "P-1", "property": "refractive index and optical absorption", "method": {"name": "r²SCAN+U+rVV10 by independent particles, moved to HSE06's gap, without excitons, local fields, phonons or spin–orbit coupling", "program": "dft", "known_error": "We have no test on magnets, and in our tests on 54 other crystals with direct gaps over 1.2 eV, it missed the refractive index measured below the gap by 3% on average."}, "notes": ["In a magnet one shift for all transitions is crude, and those within an ion's own shell, which colour many such crystals, are missing. Local fields would lower the index and the absorption most for light polarised perpendicular to its layers. In our tests on four layered semiconductors, that index less the one within the layers was 0.2 to 0.6 too high, so a large birefringence may be half the real one, and a small one many times too small or of the wrong sign.", "The onsets share the error of HSE06's gap. In our one test on a magnet of a 4d or 5d metal HSE06's gap was about 2 eV wider than the measured one, and in 44 magnetic insulators of 3d metals it missed by 0.7 eV on average.", "Coordinates of k are in the reciprocal axes of the conventional cell.", "The remaining notes are on the crystal's structure and ground state.", "r²SCAN+U+rVV10 can choose the wrong magnetic order, or give one to a crystal that really has none."], "caution": "Some of these results are doubtful; see the notes after them.", "values": {"refractive_index_at_long_wavelengths": 1.75, "electronic_permittivity": 3.05, "refractive_index_at_589_nm": 1.79, "refractive_index_at_589_nm_by_polarisation": {"at 35° from a": 1.73, "at 35° from b": 1.79, "at 14° from c": 1.85}, "birefringence_at_long_wavelengths": 0.1, "birefringence_at_589_nm": 0.118, "abbe_number": null, "onset_of_direct_absorption_at_1_per_μm_eV": 3.25, "onset_above_band_gap_eV": 1.0, "onset_of_direct_absorption_at_10_per_μm_eV": 5.04, "direct_absorption_at_589_nm_per_μm": 0, "efficiency_of_an_ideal_solar_cell_0.5_μm_thick_by_direct_absorption_percent": 3.8}, "structure": {"cell": {"a": 4.921, "b": 5.304, "c": 6.498, "alpha": 75.03, "beta": 72.01, "gamma": 87.57}, "sites": [["Ge", "2i", 0.2868, 0.3976, 0.3298], ["Mo", "1a", 0, 0, 0], ["F", "2i", 0.093, 0.6989, 0.5282], ["F", "2i", 0.1708, 0.6453, 0.086], ["F", "2i", 0.249, 0.144, 0.1287], ["F", "2i", 0.29, 0.0922, 0.7156]], "relaxed_in": "r²SCAN+U+rVV10 (U = 2.7 eV on Mo)", "starting_structure": "a calculated one from the Alexandria database"}, "ground_state": {"method": "r²SCAN+U+rVV10", "program": "dft", "energy_above_hull_meV_per_atom": 106, "magnetic_order": "ferromagnetic", "kind_of_order_is_decided_in_this_method": false}, "notes_on_the_results": {"notes": ["Every transition is moved up by 0.38 eV, which makes the least direct gap 2.30 eV, as in HSE06. The band gap in HSE06 is 2.25 eV, and without phonons nothing is absorbed between the two.", "The transition across r²SCAN+U+rVV10's least direct gap, at the zone-boundary point k = (0.5, −0.5, 0), is forbidden or nearly so: its Kane energy 2|p|²/m is under 0.01 eV. The first transition at that point whose mean Kane energy is 1 eV or more lies 2.87 eV higher.", "Direct absorption that is under 1 per μm, but can still matter in a thick piece, begins at the least direct gap of 2.30 eV.", "Some polarisation reaches 1 per μm at 2.79 eV, but from 2.83 to 3.17 eV none does, and only at 4.98 eV do they all. The first polarisation lies at 44° from b and the last at 30° from a, 54° apart. In between, the strongest absorption falls back to 0.30 per μm, at 3.07 eV.", "Up to 9 eV, the mean ε₂, smoothed by 0.1 eV, has peaks of 3.1 at 6.1 eV and 3.3 at 7.1 eV.", "The mean index rises by 0.0294 from 656 to 486 nm, for an Abbe number of 26.8, which doesn't count, since the crystal absorbs at or near those wavelengths.", "Sunlight (AM1.5G) offers 9.8 mA/cm² above the band gap of 2.25 eV, of which a film 500 nm thick on a mirror, with no reflection at its front, absorbs 2.2. With only the radiative loss of a perfect absorber with that gap, a film's efficiency would be 3.8%.", "A weaker band lies below the main absorption, and the onset at 1 per μm may be either's.", "The remaining notes are on the crystal's structure and ground state.", "The crystal's relaxation moved far from the starting structure.", "The magnetic order is undecided, since the lowest states are too close to rank with confidence.", "The gap depends on the order: in r²SCAN+U+rVV10 and on the same k-points, another state, with opposed spins and no net moment, has a gap that is 0.14 eV wider.", "The gap in r²SCAN+U+rVV10 may be too narrow, but a U on Mo or W can also open a gap in a crystal that is really a metal."]}, "run_times": {"this_property": ["HSE06 single point with band energies, 2 runs (11 atoms, 48 k-points, bands at 4 k-points, spin-polarised): 22 to 29 s each on 16 vCPUs (AMD EPYC).", "PBEsol+U single point, 2 runs (11 atoms, 18 k-points, spin-polarised): 6 to 7 s each on 4 vCPUs (AMD EPYC).", "PBEsol+U search for the lowest filling of the orbitals (11 atoms, 18 k-points, spin-polarised, light settings): 35 s on 4 vCPUs (AMD EPYC).", "r²SCAN+U+rVV10 single point with independent-particle optics (11 atoms, 280 k-points, 89 bands, k·p interpolation between the k-points, spin-polarised): 49 s on 16 vCPUs (AMD EPYC).", "r²SCAN+U+rVV10 single point with independent-particle optics (11 atoms, 280 k-points, 1 k-point for the optics, 22 empty bands, spin-polarised): 23 s on 16 vCPUs (AMD EPYC).", "Together these used 36 vCPU-minutes."]}}